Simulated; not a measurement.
{"formula": "VRh4Zn2In", "space_group": "P4/mmm", "property": "relaxed structure and formation energy", "method": {"name": "r²SCAN", "program": "dft", "known_error": "On alloys and other crystals with few anions or none in our tests, it missed measured formation enthalpies by 0.05 eV per atom and volumes by 1.5% on average. Its competing phases and elements may have used any of our builds. Put on one zero, their energies agreed within 0.13 meV per atom in nine of ten, but about one magnetic run in fifty ended in another state."}, "notes": ["A learned potential took the relaxation's first steps, and DFT finished it. No distortion of lower symmetry was looked for, except any that an order of spins or orbitals brings, so the crystal may be unstable against one.", "The hull is built from a list of measured and predicted phases of these elements, in the same method. Most of those were relaxed by a learned potential and then loosely by DFT, which in a few left the potential's cell as it was.", "In our tests the cohesive energies of 22 transition metals missed by 0.4 eV per atom on average, and a compound carries its elements' errors in proportion.", "The states at the Fermi level are averaged over about 0.1 eV.", "A label such as Zn1 counts that element's sites, in the structure's order.", "The formation energy is relative to bcc V, fcc Rh, hcp Zn and tetragonal In.", "Our list of phases has no other structure of this formula, so none was compared."], "structure": {"cell": {"a": 4.244, "c": 6.27}, "sites": [["V", "1a", 0, 0, 0], ["Rh", "4i", 0, 0.5, 0.2357], ["Zn", "1b", 0, 0, 0.5], ["Zn", "1c", 0.5, 0.5, 0], ["In", "1d", 0.5, 0.5, 0.5]], "relaxed_in": "r²SCAN", "before_relaxation": {"source": "a calculated one from the Open Quantum Materials Database", "space_group": "P4/mmm", "cell": {"a": 4.264, "c": 6.396}, "sites": [["V", "1a", 0, 0, 0], ["Rh", "4i", 0, 0.5, 0.2348], ["Zn", "1b", 0, 0, 0.5], ["Zn", "1c", 0.5, 0.5, 0], ["In", "1d", 0.5, 0.5, 0.5]]}}, "values": {"formation_energy_eV_per_atom": -0.511, "energy_above_hull_meV_per_atom": 17, "cohesive_energy_eV_per_atom": 4.48, "band_gap_eV": 0.0, "states_at_fermi_level_per_eV_per_atom": 0.32, "unenhanced_sommerfeld_coefficient_mJ_per_K2_per_mol_of_atoms": 0.75, "density_g_per_cm3": 10.41, "volume_Å3_per_atom": 14.12, "magnetic_order": "none", "dimensions_of_bonding": 3, "is_polar": false, "nearest_neighbours_Å": {"Rh–Zn": 2.59, "V–Rh": 2.59, "Rh–In": 2.69}, "neighbours": {"V": "8 Rh at 2.59 Å and 4 Zn at 3.00 Å", "Rh": "2 V at 2.59 Å, 4 Zn (2 at 2.59 and 2 at 2.69 Å), 2 In at 2.69 Å and 5 Rh (1 at 2.96 and 4 at 3.00 Å)", "Zn1": "8 Rh at 2.69 Å and 4 In at 3.00 Å", "Zn2": "8 Rh at 2.59 Å and 4 V at 3.00 Å", "In": "8 Rh at 2.69 Å and 4 Zn at 3.00 Å"}, "lowest_mixture_of_other_formulas": [{"formula": "VRh3Zn2", "space_group": "Cmmm", "share_of_atoms": 0.75, "formation_energy_eV_per_atom": -0.531, "structure_is_by_analogy": true}, {"formula": "RhIn", "space_group": "Pm-3m", "share_of_atoms": 0.25, "formation_energy_eV_per_atom": -0.515, "structure_is_from": "the Materials Project"}], "energy_above_that_mixture_meV_per_atom": 17}, "notes_on_the_results": {"notes": ["No lower state came from starting with parallel or opposed spins."]}, "run_times": {"relaxation_and_ground_state": ["The learned potential PET-OMat, first guess at the structure, which DFT may not use (8 atoms): 9 s on 4 vCPUs (AMD EPYC).", "r²SCAN single point, 11 runs: from 8 s (8 atoms, 400 k-points, light settings) to 30 s (16 atoms, 196 k-points, spin-polarised, light settings) on 4 vCPUs (AMD EPYC), summing to 3.1 min.", "r²SCAN single point (16 atoms, 256 k-points, spin-polarised, light settings): 17 s on 16 vCPUs (AMD EPYC).", "r²SCAN relaxation (8 atoms, 360 k-points, 5 steps): 17 s on 4 vCPUs (AMD EPYC).", "r²SCAN single point with band energies (8 atoms, 392 k-points, bands at 186 k-points): 17 s on 4 vCPUs (AMD EPYC).", "Together these used 20 vCPU-minutes."]}}